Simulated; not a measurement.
{"formula": "NbAgAu2", "space_group": "P4/mmm", "property": "Bader charges", "method": {"name": "r²SCAN, with Bader's analysis of the density", "program": "our DFT code", "known_error": "In our tests on over 100 crystals, our DFT code's and VASP's mean charges of an element differed by 0.01 e in the median, and by about 0.3 e at most, in perchlorates, where our DFT code's match a calculation with all the electrons."}, "notes": ["A Bader charge is not an oxidation state: in a salt it's usually smaller, and in an alloy it also counts how the atoms share the space.", "Our own script averages the atoms' charges, and gives any maximum of the density on a bond between two like atoms of a non-metal or metalloid to those atoms.", "Electrons between the atoms, as in an electride, count as an atom's unless the density has a maximum there.", "The values leave out spin–orbit coupling."], "values": {"mean_charges_e": {"Nb": 1.1, "Ag": 0.13, "Au": -0.61}, "mean_basin_volumes_Å3": {"Nb": 14.2, "Ag": 16.2, "Au": 19.5}}, "structure": {"cell": {"a": 2.903, "c": 8.25}, "sites": [["Nb", "1a", 0, 0, 0], ["Ag", "1b", 0, 0, 0.5], ["Au", "2h", 0.5, 0.5, 0.2458]], "relaxed_in": "r²SCAN", "starting_structure": "a calculated one from the Alexandria database"}, "ground_state": {"method": "r²SCAN", "program": "our DFT code", "energy_above_hull_meV_per_atom": 19, "magnetic_order": "none"}, "run_times": {"this_property": ["Our DFT code, r²SCAN single point with Bader charges (4 atoms, 3,072 k-points): 16 s on 4 vCPUs (AMD EPYC)."]}}